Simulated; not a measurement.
{"formula": "VN", "space_group": "Fm-3m", "property": "sound speeds, the Debye temperature, and rough estimates of the thermal conductivity", "method": {"name": "Christoffel's equation for sound, starting from the crystal as relaxed in PBE", "program": "dft", "run_in": "PBE", "by_quantity": ["Debye temperature, longitudinal speed of sound, transverse speed of sound: PBE, from the elastic constants"], "in_general": "The elastic constants, from strained cells in the ground state's own method, give the speeds and the Debye temperature. Cahill's model gives the conductivity of a glass, and Slack's formula a rough one for the crystal, with no scattering calculated and the anharmonicity guessed from Poisson's ratio. In our test on 51 measured crystals, with r²SCAN's elastic constants, Slack's was typically off by a factor of 2.6, either way. The ground state's own program gives the stresses. Our own scripts fit the elastic constants to them, and apply the published formulas."}, "values": {"longitudinal_sound_speed_of_a_polycrystal_in_km/s": 9.21, "shear_sound_speed_of_a_polycrystal_in_km/s": 5.02, "Debye_mean_of_the_sound_speeds_in_km/s": 5.56, "highest_sound_speed_in_any_direction_in_km/s": 9.91, "lowest_sound_speed_in_any_direction_in_km/s": 4.49, "acoustic_impedance_of_a_polycrystal_in_MRayl": 57.0, "Debye_temperature_from_the_elastic_constants_in_K": 805, "least_lattice_thermal_conductivity_at_300_K_by_Cahill's_model_in_W/(m_K)": 1.67, "lattice_thermal_conductivity_at_300_K_by_Slack's_formula_in_W/(m_K)": null}, "structure": {"cell": {"a": 4.116}, "sites": [["V", "4a", 0, 0, 0], ["N", "4b", 0.5, 0.5, 0.5]], "relaxed_in": "PBE", "starting_structure": "a measured one from the Crystallography Open Database"}, "notes_on_the_results": {"notes": ["Sound, from the elastic constants by the DFT code's PBE: in a polycrystal 9.21 km/s lengthwise and 5.02 in shear, from a bulk modulus of 317 GPa, a shear modulus of 156 GPa and a density of 6.18 g/cm³. Its acoustic impedance is 57.0 MRayl.", "The three waves' speeds in km/s are 9.91, 4.49 and 4.49 along a. Over all directions they range from 4.49 to 9.91.", "Debye temperature: 805 K, from a mean speed of 5.56 km/s, which is over the single crystal's directions and weights the slowest waves most.", "Cahill's model gives 1.67 W/(m K) at 300 K for the conductivity that its lattice would have as a glass, which is roughly the least that it could have.", "In PBE it is a metal, whose electrons carry and scatter heat, so Slack's estimate is left out."]}, "run_times": {"this_calculation": ["PBE relaxation in a fixed cell for the elastic constants, 2 runs (2 atoms, 28×28×28 k-mesh, 1 step): 9 to 26 s each on 16 vCPUs (Intel Xeon)."]}}